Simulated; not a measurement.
{"formula": "Y2Si2O7", "space_group": "P2_1/c", "property": "point defect", "of": {"defect": "Mg on Y's site"}, "method": {"name": "HSE06 supercell at one k-point, with the atoms held where r²SCAN left them after a search in PBEsol, and corrected for its size", "program": "VASP 6.6.1, with our DFT code for the band gap and the permittivities, and pydefect 0.10.1 for the correction", "known_error": "Only two deep acceptors' levels were checked, which were 0.06 and 0.13 eV deeper than measured; it binds localised holes less deeply than our study in r²SCAN, by up to 2 eV in the widest gaps."}, "notes": ["Charges from +1 to −1 were calculated, in a supercell of 88 atoms whose images lie 10.4 Å apart. There, at one mean-value k-point, away from Γ, VASP relaxed eight defect structures with PBEsol, and then, with r²SCAN, the best at each charge that the defect held. A relaxation stops, often at its first step in the second functional, once it is predicted to gain under 4 meV more in the first or 8 meV in the second, and that gain is counted. One that runs out of steps may have up to 50 meV left. The size correction (after Kumagai and Oba) uses a static permittivity of 8.5 to 10.3 by axis.", "Only the nearest neighbours are listed, so longer bonds may be left out.", "The remaining notes are on the crystal's structure and ground state.", "The gap in r²SCAN is typically 20 to 30% too narrow, by our tests."], "caution": "Some of these results are doubtful; see the notes after them.", "structure": {"cell": {"a": 4.701, "b": 10.852, "c": 5.595, "beta": 96.09}, "sites": [["Y", "4e", 0.388, 0.1507, 0.5927], ["Si", "4e", 0.1405, 0.6118, 0.3566], ["O", "2a", 0, 0, 0], ["O", "4e", 0.1178, 0.2019, 0.2512], ["O", "4e", 0.2946, 0.5513, 0.135], ["O", "4e", 0.3771, 0.6823, 0.5399]], "relaxed_in": "r²SCAN", "starting_structure": "a calculated one from the Materials Project"}, "values": {"host_band_gap_eV": 6.73, "stable_charges": [0, -1], "further_charges_may_be_stable": true, "transition_levels": [{"charges": "0/-1", "above_valence_band_eV": 0.83, "below_conduction_band_eV": 5.89}]}, "ground_state": {"method": "r²SCAN", "program": "our DFT code", "energy_above_hull_meV_per_atom": 0, "magnetic_order": "none"}, "notes_on_the_results": {"notes": ["VASP then ran HSE06 on two of the defect's structures and on the perfect cell, with the atoms held. Those are the states that were stable in r²SCAN or might become so, and the hybrid hasn't tested any other charge. The valence-band top is the perfect cell's highest level, moved by r²SCAN's step from its k-point to the true top, and the gap of 6.7 eV is HSE06's by our DFT code.", "As the Fermi level rises through the gap, the defect's charge goes from 0 to −1. (0/−1) lies 0.83 eV above the valence-band top and 5.89 eV below the conduction-band bottom. No positive state was found to be stable in the gap (but no starting structure put a second hole into the first one's distortion).", "Counting from the valence-band top, the study from r²SCAN's energies, in the same gap, has (0/−1) at 1.70 eV. That study's energy at a charge of 0 isn't plain r²SCAN's, whose self-interaction tends to spread a carrier. The trapped hole's energy is taken from its orbital, as calculated in the same structure without that carrier.", "At a charge of −1, it has 6 O at 2.13 to 2.27 Å, where Y had 6 O at 2.25 to 2.33 Å. At a charge of 0, with one unpaired electron and 77% of the atoms' spin on one O, it has 6 O at 2.06 to 2.25 Å, where Y had 6 O at 2.25 to 2.33 Å.", "With self-interaction taken out, the study in r²SCAN traps a hole 1.70 eV from the valence-band top, at a charge of 0. Methods can differ by half an eV or more on such a carrier, even on one structure.", "HSE06 often makes so wide a gap too narrow, by a few tenths of an eV or, in the widest, by over 2 eV, so levels may lie further from one edge or both than is given, and one just inside the true gap may be missed.", "Another form of this crystal is 1 meV per atom lower, so this one may be unstable to a distortion that this supercell can't hold."]}, "run_times": {"this_property": ["Our DFT code, r²SCAN single point (22 atoms, 40 k-points): 12 s on 4 vCPUs (Intel Xeon 6975P-C).", "Our DFT code, HSE06 single point with band energies (22 atoms, 20 k-points, bands at 3 k-points): 71 s on 16 vCPUs (AMD EPYC).", "Our DFT code, r²SCAN single point with band energies (22 atoms, 72 k-points, bands at 4 k-points): 15 s on 4 vCPUs (AMD EPYC).", "Our DFT code, r²SCAN DFPT Γ-point phonons, permittivity and Born charges with their ground state (22 atoms, 40 k-points, further k-points of its own for the field's response): 2.4 min on 4 vCPUs (Intel Xeon 6975P-C).", "pydefect, finite-size charge corrections, 17 runs: 2 to 4 s each on 4 vCPUs (AMD EPYC), summing to 51 s.", "Its runs, timed or not, include those on the perfect crystal, and the semilocal search for the defect's structures."]}}